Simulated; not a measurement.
{"formula": "Zr6Fe23", "space_group": "Fm-3m", "property": "magnetic moments under pressure", "method": {"name": "r²SCAN, from cells of slightly less and more volume with the shape and atoms relaxed, at 0 K", "program": "dft", "known_error": "In our tests of r²SCAN on three strongly magnetic metals, the net moment's fall with pressure was within 12% of the measured one in two of them, but three times too small in YFe₂, and in 29 crystals whose d ln m/d ln V was 1 or more, another meta-GGA found no magnetic order in half, and typically differed by a factor of two in the rest."}, "notes": ["The remaining notes are on the crystal's structure and ground state.", "r²SCAN puts the magnetic metals Cr, Fe and Co too low in energy beside many of their compounds, so one that has been made can seem unstable, most of all where that element is among its competing phases.", "r²SCAN can give a metal moments that are too large, or that the real one lacks, and can choose the wrong order."], "values": {"log_moment_slope_with_log_volume": 0.82, "hydrostatic_bulk_modulus_GPa": 147}, "structure": {"cell": {"a": 11.749}, "sites": [["Zr", "24e", 0.2956, 0, 0], ["Fe", "4a", 0, 0, 0], ["Fe", "24d", 0, 0.25, 0.25], ["Fe", "32f", 0.1215, 0.1215, 0.1215], ["Fe", "32f", 0.3267, 0.3267, 0.3267]], "relaxed_in": "r²SCAN", "starting_structure": "a calculated one from the Materials Project"}, "ground_state": {"method": "r²SCAN", "program": "dft", "energy_above_hull_meV_per_atom": 5, "magnetic_order": "ferrimagnetic"}, "notes_on_the_results": {"notes": ["With 2% less and more volume (steps of 0.02 in ln V), and the shape and atoms relaxed, in the same magnetic order, the pressure changes by +3.10 and −2.76 GPa, which is a bulk modulus of 147 GPa.", "The integral of the spin density's size, which is 2.46 μB per atom, changes by −1.62% when squeezed and by +1.65% when stretched, so d ln m/d ln V is 0.82. The net moment changes by −0.416 and +0.528 μB per formula unit."]}, "run_times": {"this_property": ["r²SCAN relaxation in a fixed cell, 3 runs (29 atoms, 6×6×6 k-mesh, spin-polarised): from 49 s (3 steps) to 66 s (4 steps) on 16 vCPUs (AMD EPYC), summing to 2.9 min."]}}